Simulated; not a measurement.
{"property": "binding energies and charge levels of a defect pair", "host": "bixbyite In₂O₃", "formula": "In2O3", "space_group": "Ia-3", "defect": "Al on a site of In next to Si on a site of In", "symbol": "Al_In–Si_In", "method": "The defects' values and the gaps are calculated by DFT, and not measured. The main ones are the hybrid HSE06's, with PBE0's and r²SCAN's beside them where those were obtained. The program is the DFT code, a plane-wave PAW code, at 420 eV, with one mean-value k-point in each supercell. In every functional the cell is held at r²SCAN's lattice, and the host's sites and the distances between them are r²SCAN's. At each charge r²SCAN relaxed many starts in the small cell (sites, bonds made or broken, spins and random moves), and the best of those in the main cell. HSE06 then relaxed the best few at the charges that might be stable, with further starts where a carrier might settle on one atom. PBE0, whose gap is wider, relaxed HSE06's lowest states again. Charged cells have Kumagai and Oba's correction (Phys. Rev. B 89, 195205), by our own code, with the static permittivity. Band edges are the perfect crystal's in the same functional, a hybrid's from a coarse mesh plus r²SCAN's change to a fine one, and they aren't shifted to the measured gap. As a check of the size, r²SCAN's lowest structures were relaxed again in the large cell. There is no spin–orbit coupling, dispersion term or vibrational energy. Each run's spin is collinear and fixed. Open shells with no net spin were tried only on dangling bonds in a covalent crystal, or where some moments had turned over by themselves. Holes on separate anions were mostly tried only with parallel spins, so their net spin is undecided.", "known_error": "Against 60 measured levels of pairs, most of them in Si and none a deep one in an oxide, this method's HSE06 missed by 0.09 eV on average and by at most 0.42, so close levels or spins may be in the wrong order, and 14 of the 60 came out metastable or at or beyond a band's edge. Against 18 measured binding energies HSE06 missed by 0.21 eV on average and by at most 0.74, nearly always binding too strongly. Other functionals' values weren't checked against measurements. Levels in wide-gap oxides and nitrides are probably less sure, since they move with the share of exact exchange. The large cell moved about 95% of r²SCAN's levels and bindings by 0.09 eV or less, though it tends to move a layered host's further. Searching 61 defects again, with three times the random moves, found a lower state in HSE06 for 5 of them, by 0.2 to 0.5 eV, and at 7 of 183 stable charges.", "definitions": "The two parts are nearest neighbours of their kinds of site, and an interstitial lies beside its partner or on an atom beside it. A binding energy is the separate parts' energy less the pair's, so it's positive where they attract. At a fixed charge the parts share it in the cheapest way that their counted states allow, which may leave a hole (h⁺) or an electron (e⁻) to the crystal. At a given Fermi level each has its own stable charge, and electrons come and go at that level. A neutral defect is the lowest of its neutral state and its charged ones with their carriers given to the crystal, at the band's edge or self-trapped. Each charge has the lowest sites, shape and spin that were found for it, so a level may join states on unlike sites. Levels are thermodynamic. Stable charges, structures and unlabelled values are HSE06's. A level at or just beyond an edge is of a localised state, and may lie inside the real gap, above all where HSE06's is too narrow. Another functional's values are for the same charges, from its own valence band, and may lie outside its own gap. They're left out where no such state was obtained in it, or its lowest isn't counted. A state isn't counted if a carrier has over 30% of its weight spread on the far half of the atoms, so shallow, hydrogen-like levels are missing, and such a donor or acceptor shows as charged across the gap. Nor is one in which the host breaks down at an extreme charge, by joining its anions with more holes than the parts bring or by further atoms leaving their sites, though most that have a milder charge's shape do count, as do most pairs with v_O at +2. Such states weren't searched in full. A state's energy is its cell's less the perfect cell's, with its electrons exchanged at the valence band's top and no reservoir for its atoms. Its nearest atoms are in Å from its middle. An atom's moment is the spin in its share of the cell, which can be a neighbour's dangling bond's. A small v is a vacancy.", "notes_with_values_in_HSE06_unless_they_name_another_method": ["Some of these results are doubtful; see the notes after them."], "band_gap_eV": {"HSE06": 2.6, "PBE0": 3.3, "r2SCAN": 1.66}, "binding_energies": {"at_fixed_charge": [{"reaction": "Al_In(+1) + Si_In(+1) + h⁺ → Al_In–Si_In(+3)", "doubt": "Undecided, since in HSE06 it would move by +1.0 eV with the rearranged states that aren't counted.", "binding_eV": {"HSE06": 0.63}}, {"reaction": "Al_In(+1) + Si_In(+1) → Al_In–Si_In(+2)", "binding_eV": {"HSE06": 0.52, "PBE0": 0.54, "r2SCAN": 0.38, "r2SCAN_in_the_large_cell": 0.38}}, {"reaction": "Al_In(0) + Si_In(+1) → Al_In–Si_In(+1)", "binding_eV": {"HSE06": 0.17, "PBE0": 0.19, "r2SCAN": 0.06, "r2SCAN_in_the_large_cell": 0.08}}], "by_fermi_level_in_HSE06": [{"fermi_level": "the host's own trapped hole's", "reaction": "Al_In(+1) + Si_In(+1) → Al_In–Si_In(+3) + e⁻", "doubt": "Undecided, since in HSE06 it would move by +1.0 eV with the rearranged states that aren't counted.", "binding_eV": {"HSE06": 0.63}}, {"fermi_level": "mid-gap", "reaction": "Al_In(0) + Si_In(+1) → Al_In–Si_In(+1)", "binding_eV": {"HSE06": 0.17}}, {"fermi_level": "the conduction band's bottom", "reaction": "Al_In(0) + Si_In(+1) → Al_In–Si_In(+1)", "binding_eV": {"HSE06": 0.17}}], "between_neutral_defects_in_HSE06": {"binding_eV": {"HSE06": 0.17}, "with_their_carriers_in_the_crystal": ["Al_In–Si_In(+1)", "Si_In(+1)"]}, "further_apart_in_r2SCAN": {"charge": 1, "about": "Some pairings beyond nearest neighbours, on the nearest pair's kinds of site, each relaxed once at its spin, with no search. A negative energy means that it's bound more strongly.", "pairings": [{"sites_apart_Å": 5.08, "energy_above_the_nearest_pair_eV": {"r2SCAN": 0.4}}, {"sites_apart_Å": 5.08, "energy_above_the_nearest_pair_eV": {"r2SCAN": 0.48}}, {"sites_apart_Å": 5.13, "energy_above_the_nearest_pair_eV": {"r2SCAN": 0.33}}, {"sites_apart_Å": 5.13, "energy_above_the_nearest_pair_eV": {"r2SCAN": 0.42}}]}}, "stable_charges_in_HSE06": [3, 2, 1], "charge_transition_levels": [{"transition": "(+3/+2)", "above_valence_band_eV": {"HSE06": 0.22, "PBE0": 0.6}, "below_conduction_band_in_HSE06_eV": 2.38}, {"transition": "(+2/+1)", "above_valence_band_eV": {"HSE06": 0.76, "PBE0": 1.14, "r2SCAN": 0.12, "r2SCAN_in_the_large_cell": 0.1}, "below_conduction_band_in_HSE06_eV": 1.85}], "parts_alone": {"Al_In": {"stable_charges_in_HSE06": [1, 0], "charge_transition_levels": [{"transition": "(+1/0)", "above_valence_band_eV": {"HSE06": 0.41, "PBE0": 0.79, "r2SCAN": -0.19, "r2SCAN_in_the_large_cell": -0.2}, "below_conduction_band_in_HSE06_eV": 2.19}]}, "Si_In": {"stable_charges_in_HSE06": [1], "charge_transition_levels": []}}, "states": [{"method": "HSE06", "charge": 3, "stable_for_fermi_levels_eV": [0.0, 0.22], "net_spin_μB": 2, "structure": "One Al lies 0.30 Å from a 6-fold site of In, with 5 O at 1.84 to 1.92 Å. One Si lies 0.37 Å from a 6-fold site of In, with 4 O at 1.66 to 1.67 Å. Those two atoms are 3.86 Å apart. Of the host's other atoms, these have drawn apart: In–O from 2.14 to 2.91 Å. Its largest moments, in μB, are 0.79 on O, 0.78 on O, 0.20 on O and 0.17 on O.", "energy_eV": {"HSE06": 10020.84}, "of_which_Kumagai_Oba_correction_eV": 0.626, "nearest_atoms": ["Al -0.10 -1.38 1.35", "Si 0.10 1.38 -1.35", "O -1.01 0.59 -0.41", "O 1.10 0.40 -2.25", "O -0.77 2.43 -2.30", "O 1.14 2.33 -0.44", "O 1.37 -2.08 2.19", "O -0.79 0.03 2.41", "O 1.34 -0.51 0.47", "O -1.24 -2.56 2.33", "O -0.78 -2.29 -0.20", "O -1.09 -0.31 -3.04"]}, {"method": "HSE06", "charge": 2, "stable_for_fermi_levels_eV": [0.22, 0.76], "net_spin_μB": 1, "structure": "One Al lies on a 6-fold site of In, with 5 O at 1.84 to 1.92 Å. One Si lies 0.33 Å from a 6-fold site of In, with 4 O at 1.66 to 1.69 Å. Those two atoms are 3.89 Å apart. Its largest moments, in μB, are 0.81 on O and 0.10 on O.", "energy_eV": {"HSE06": 10021.062}, "of_which_Kumagai_Oba_correction_eV": 0.158, "nearest_atoms": ["Al -0.16 -1.37 1.37", "Si 0.16 1.37 -1.37", "O -0.92 0.61 -0.37", "O -0.74 2.45 -2.28", "O 1.29 0.49 -2.24", "O 1.15 2.38 -0.44", "O 1.29 -2.10 2.24", "O -0.85 0.03 2.45", "O 1.27 -0.46 0.49", "O -0.83 -2.29 -0.17", "O -1.31 -2.55 2.36", "O -1.20 -0.28 -2.98"], "next_state_found": {"method": "HSE06", "higher_by_eV": {"HSE06": 0.16}, "net_spin_μB": 1, "structure": "One Al lies 0.36 Å from a 6-fold site of In, with 5 O at 1.83 to 1.97 Å. One Si lies 0.35 Å from a 6-fold site of In, with 4 O at 1.65 to 1.68 Å. Those two atoms are 3.87 Å apart. Its largest moments, in μB, are 0.74 on O."}}, {"method": "HSE06", "charge": 1, "stable_for_fermi_levels_eV": [0.76, 2.6], "net_spin_μB": 0, "structure": "One Al lies 0.34 Å from a 6-fold site of In, with 5 O at 1.84 to 1.98 Å. One Si lies 0.35 Å from a 6-fold site of In, with 4 O at 1.66 to 1.69 Å. Those two atoms are 3.85 Å apart.", "energy_eV": {"HSE06": 10021.819}, "of_which_Kumagai_Oba_correction_eV": -0.055, "nearest_atoms": ["Al -1.37 -0.15 1.34", "Si 1.37 0.15 -1.34", "O 0.69 1.25 -0.30", "O 2.46 0.96 -2.34", "O 0.55 -0.92 -2.36", "O 2.38 -0.78 -0.36", "O -2.61 -1.25 2.16", "O -0.51 -1.31 0.20", "O -2.32 0.87 -0.03", "O -1.99 1.32 2.50", "O 0.02 -0.74 2.61", "O -0.31 1.70 -2.75"], "next_state_found": {"method": "HSE06", "higher_by_eV": {"HSE06": 0.17}, "net_spin_μB": 0, "structure": "One Si lies 0.30 Å from a 6-fold site of In, with 4 O at 1.67 to 1.70 Å. One Al lies on a 6-fold site of In, with 5 O at 1.87 to 1.97 Å. Those two atoms are 3.79 Å apart."}}], "search": {"charges_tried": [-1, 0, 1, 2, 3], "r2SCAN_relaxations_in_the_small_cell": 243, "r2SCAN_relaxations_in_the_main_cell": 25, "HSE06_relaxations": 17}, "host_crystal": {"lattice": "relaxed in r²SCAN", "primitive_cell_Å": ["5.0785 5.0785 5.0785", "5.0785 -5.0785 -5.0785", "-5.0785 5.0785 -5.0785"], "atoms_Å": ["In 0.0000 0.0000 0.0000", "In 0.0000 5.0785 0.0000", "In 0.0000 0.0000 -5.0785", "In 5.0785 0.0000 0.0000", "In -2.1945 5.0785 -2.5393", "In 7.2731 0.0000 -2.5393", "In 2.1945 0.0000 -2.5393", "In 2.8840 5.0785 -2.5393", "In 2.5393 2.8840 0.0000", "In 2.5393 2.1945 -5.0785", "In 7.6178 2.1945 0.0000", "In -2.5393 2.8840 -5.0785", "In 0.0000 2.5393 -7.2731", "In 5.0785 2.5393 2.1945", "In 5.0785 2.5393 -2.8840", "In 0.0000 2.5393 -2.1945", "O 0.9685 1.4232 -3.7361", "O 4.1100 3.6553 -1.3424", "O -0.9685 3.6553 -3.7361", "O 6.0471 1.4232 -1.3424", "O 0.9685 8.7339 -1.3424", "O 4.1100 -3.6553 -3.7361", "O -0.9685 6.5017 -1.3424", "O 6.0471 -1.4232 -3.7361", "O 1.3424 6.0471 -3.6553", "O 3.7361 -0.9685 -1.4232", "O 1.3424 4.1100 -1.4232", "O 3.7361 0.9685 -3.6553", "O 3.7361 6.0471 3.6553", "O 1.3424 -0.9685 -8.7339", "O 3.7361 4.1100 1.4232", "O 1.3424 0.9685 -6.5017", "O 1.4232 6.4210 0.9685", "O 3.6553 -1.3424 -6.0471", "O 3.6553 6.4210 -0.9685", "O 1.4232 -1.3424 -4.1100", "O 3.6553 3.7361 -4.1100", "O 1.4232 1.3424 -0.9685", "O 1.4232 3.7361 -6.0471", "O 3.6553 1.3424 0.9685"], "static_permittivity_in_r2SCAN_xx_yy_zz": [10.5, 10.5, 10.5], "supercells": {"small": {"atoms": 80, "nearest_image_Å": 10.2}, "main": {"atoms": 160, "nearest_image_Å": 14.4, "matrix": [[-1, 1, 0], [-1, -1, -2], [-1, -2, -1]], "k_point": [-0.02, 0.52, -0.25]}, "large": {"atoms": 320, "nearest_image_Å": 17.6}}}, "notes_on_the_results": {"notes_with_values_in_HSE06_unless_they_name_another_method": ["Al_In–Si_In(+3) has a state in which atoms of the host have joined or left their sites to take the further holes, which isn't counted. It would lie under the less positive charges for a Fermi level below 0.97 eV. The state that is given lies 0.96 eV above it.", "In HSE06 the host traps a hole by itself, 0.11 eV from the band's edge, so a further one that a defect holds no more than 0.05 eV deeper isn't counted."]}, "run_times": ["search of many r²SCAN relaxations, four at a time, in the small cell, 8 runs (80 atoms): 629 to 1,252 s each on 16 vCPUs (AMD EPYC).", "r²SCAN relaxation, in the main cell, 30 runs: 64 to 330 s each on 8 vCPUs (AMD EPYC).", "HSE06 band edges, in the primitive cell (40 atoms): 15 s on 32 vCPUs (AMD EPYC).", "r²SCAN band edges, in the primitive cell, 2 runs (40 atoms): 7 to 12 s each on 32 vCPUs (AMD EPYC).", "HSE06 relaxation, in the main cell, 18 runs: 6 to 24 s each on one H100.", "r²SCAN relaxation, in the large cell: 54 s on 32 vCPUs (AMD EPYC).", "r²SCAN relaxation, in the large cell, 3 runs: 7 to 17 s each on one H100.", "PBE0 relaxation, in the main cell, 4 runs: 6 to 11 s each on one H100.", "PBE0 band edges, in the primitive cell (40 atoms): 12 s on 32 vCPUs (AMD EPYC)."]}